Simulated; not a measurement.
{"formula": "HfNb2Au6", "space_group": "R-3m", "property": "orbital make-up of the electronic states", "method": {"name": "r²SCAN, with Löwdin's projections of the states", "program": "our DFT code", "known_error": "In our tests on 61 crystals, our DFT code and VASP agreed within 0.05 eV on a centre and 1 point on a share nine times in ten, but another choice of orbitals often changes a share by 10 to 60% of itself, and typically moves a centre by 0.1 eV, or by 0.3 for an early metal's d and 0.7 for a metal's p."}, "notes": ["Our DFT code projects the states on free atoms' orbitals, made orthogonal by Löwdin's method, and our own script averages over energy, so counts and shares are approximate.", "A shell's centre is the mean energy of the middle 80% of its filled states, over all its element's atoms, and its marks are the means around their 10% and 90% points. Its count includes its share of the bonds, so a formally empty shell has one too.", "Energies are from the Fermi level, and states are counted down to −12 eV, or −17 for Hf 5d and Nb 4d. A shell may have gaps between its marks, so its centre is a mean and needn't be a level. Weight in a distant band can pull a mark far out, and the centre too.", "Densities of states are of both spins, and are converged to about 5%, except beside narrow peaks and in dips. Those at the Fermi level are averaged over about 0.1 eV, so beside a steep edge they take in its tail.", "The rest of the states lies in shells that aren't named, such as most elements' outer s, or in no orbital, as between the atoms. Most metals' empty p shells aren't projected on, so their neighbours' counts and shares take in part of that weight.", "These states are calculated without spin–orbit coupling, which would split Au 5d and Hf 5d."], "structure": {"cell": {"a": 8.094, "c": 8.36}, "sites": [["Hf", "3a", 0, 0, 0], ["Nb", "6c", 0, 0, 0.3497], ["Au", "18g", 0.334, 0, 0.5]], "relaxed_in": "r²SCAN", "starting_structure": "a calculated one from the Alexandria database"}, "values": {"filled_shells": {"Hf 5d": {"electrons_per_atom": 3.1, "centre_eV": -2.88, "lower_mark_eV": -6.9, "upper_mark_eV": -0.6}, "Nb 4d": {"electrons_per_atom": 4.4, "centre_eV": -2.47, "lower_mark_eV": -6.5, "upper_mark_eV": -0.6}, "Au 5d": {"electrons_per_atom": 9.6, "centre_eV": -5.25, "lower_mark_eV": -7.0, "upper_mark_eV": -3.1}}, "states_at_the_fermi_level_per_eV_per_atom": 0.32, "mean_states_per_eV_per_atom_in_ranges_from_the_fermi_level": {"−1.5 to 0 eV": 0.52, "−0.3 to 0 eV": 0.24, "0 to 0.3 eV": 0.35, "0 to 1.5 eV": 0.68}, "shares_at_the_fermi_level_percent": {"Nb 4d": 51, "Hf 5d": 24, "Au 5d": 14, "the rest": 11}, "states_at_the_fermi_level_per_eV_per_atom_of_its_element": {"Hf 5d": 0.7, "Nb 4d": 0.75, "Au 5d": 0.067}}, "ground_state": {"method": "r²SCAN", "program": "our DFT code", "energy_above_hull_meV_per_atom": 27, "magnetic_order": "none"}, "notes_on_the_results": {"notes": ["Within 1.5 eV of the Fermi level the density of states, per eV and atom and averaged over about 0.1 eV, is highest (1.18) at +1.35 eV. Within 1.5 eV of the Fermi level it is lowest (0.22) at −0.20 eV."]}, "run_times": {"this_property": ["Our DFT code, r²SCAN single point with density of states (9 atoms, 7×7×7 k-mesh, 12×12×12 k-mesh for the density of states): 19 s on 16 vCPUs (AMD EPYC)."]}}